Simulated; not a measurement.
{"series": "AlN with 2 X on cation sites and 2 Si on cation sites, in a cell of 48 formula units, stress-free", "what_changes": "the element X", "about": "These values are gathered from the members' own records, and the series may have further members that aren't given here. A pair of members is compared in the methods that have both. The methods disagree on it if two put it in opposite orders, each by more than any stated margin, and it's otherwise too close to tell if one is within that margin. Signs are counted likewise. A percentage is null where the mean size is within the margin. Agreement between methods doesn't show that they're right.", "quantities": [{"quantity": "the rock salt phase's energy over the wurtzite phase's, in meV per formula unit", "methods_and_checks": ["DFT, from structures that the learned potential PET-MAD proposed. Each semilocal functional has its own relaxations, and any other method is a single point on those of r²SCAN+rVV10. Rock salt's cations are always quasi-random. The nearest checks against measurements follow, for r²SCAN+rVV10. The dopant's share past which rock salt is lower than wurtzite, against where it first appears in films: 33% off on 4 values (mark 25%). This missed our marks. It's 49% against 35 to 40% in AlScN, 37% against 58% in ZnMgO, and 19% against 30% in AlCrN."], "members": [{"member": "Mg", "r²SCAN+rVV10": 316.2, "r²SCAN": 357.6, "PBEsol": 222.3, "LDA": 207.1, "HSE06": 306.7}, {"member": "Ca", "r²SCAN+rVV10": 350.2, "r²SCAN": 392.0, "PBEsol": 250.5, "LDA": 236.4, "HSE06": 342.3}, {"member": "Zn", "r²SCAN+rVV10": 361.6, "r²SCAN": 403.5, "PBEsol": 267.1, "LDA": 254.8, "HSE06": 352.0}, {"member": "Be", "r²SCAN+rVV10": 352.3, "r²SCAN": 392.5, "PBEsol": 255.3, "LDA": 241.9, "HSE06": 340.5}, {"member": "Sr", "r²SCAN+rVV10": 422.4, "r²SCAN": 463.3, "PBEsol": 316.4, "LDA": 307.2, "HSE06": 412.0}], "agreement": {"margin": 2.0, "all methods": {"on_each_member's_sign": {"agree": 5, "disagree": 0}, "on_each_pair's_order": {"agree": 9, "disagree": 0, "too_close_to_tell": 1}}, "r²SCAN against r²SCAN+rVV10": {"on_each_member's_sign": {"agree": 5, "disagree": 0}, "on_each_pair's_order": {"agree": 9, "disagree": 0, "too_close_to_tell": 1}, "mean_difference": 41.2, "mean_absolute_difference_as_percent_of_the_mean_size": 11.4, "mean_absolute_difference_in_changes_between_members_as_percent_of_their_mean_size": 1.9}, "PBEsol against r²SCAN+rVV10": {"on_each_member's_sign": {"agree": 5, "disagree": 0}, "on_each_pair's_order": {"agree": 10, "disagree": 0}, "mean_difference": -98.2, "mean_absolute_difference_as_percent_of_the_mean_size": 27.2, "mean_absolute_difference_in_changes_between_members_as_percent_of_their_mean_size": 13.1}, "LDA against r²SCAN+rVV10": {"on_each_member's_sign": {"agree": 5, "disagree": 0}, "on_each_pair's_order": {"agree": 10, "disagree": 0}, "mean_difference": -111.0, "mean_absolute_difference_as_percent_of_the_mean_size": 30.8, "mean_absolute_difference_in_changes_between_members_as_percent_of_their_mean_size": 9.6}, "HSE06 against r²SCAN+rVV10": {"on_each_member's_sign": {"agree": 5, "disagree": 0}, "on_each_pair's_order": {"agree": 9, "disagree": 0, "too_close_to_tell": 1}, "mean_difference": -9.84, "mean_absolute_difference_as_percent_of_the_mean_size": 2.7, "mean_absolute_difference_in_changes_between_members_as_percent_of_their_mean_size": 3.9}}}, {"quantity": "the wurtzite phase's gap, in eV", "methods_and_checks": ["DFT, from structures that the learned potential PET-MAD proposed. Each semilocal functional has its own relaxations, and any other method is a single point on those of r²SCAN+rVV10. The gap counts a defect's level. The nearest checks against measurements follow. The HSE06 gap, against AlScN, AlBN, AlYN and ZnMgO films: 12% off on 13 values (mark 10%); the changes are 39% off; 7 of 8 go the right way. This missed our marks."], "members": [{"member": "Mg", "r²SCAN+rVV10": 4.62, "r²SCAN": 4.63, "PBEsol": 3.86, "LDA": 4.16, "HSE06": 5.37}, {"member": "Ca", "r²SCAN+rVV10": 4.18, "r²SCAN": 4.19, "PBEsol": 3.48, "LDA": 3.75, "HSE06": 4.97}, {"member": "Zn", "r²SCAN+rVV10": 4.36, "r²SCAN": 4.37, "PBEsol": 3.67, "LDA": 3.95, "HSE06": 5.18}, {"member": "Be", "r²SCAN+rVV10": 4.77, "r²SCAN": 4.78, "PBEsol": 4.01, "LDA": 4.3, "HSE06": 5.53}, {"member": "Sr", "r²SCAN+rVV10": 3.88, "r²SCAN": 3.9, "PBEsol": 3.2, "LDA": 3.46, "HSE06": 4.68}], "agreement": {"margin": 0.03, "all methods": {"on_each_member's_sign": {"agree": 5, "disagree": 0}, "on_each_pair's_order": {"agree": 10, "disagree": 0}}, "r²SCAN against r²SCAN+rVV10": {"on_each_member's_sign": {"agree": 5, "disagree": 0}, "on_each_pair's_order": {"agree": 10, "disagree": 0}, "mean_difference": 0.012, "mean_absolute_difference_as_percent_of_the_mean_size": 0.3, "mean_absolute_difference_in_changes_between_members_as_percent_of_their_mean_size": 0.9}, "PBEsol against r²SCAN+rVV10": {"on_each_member's_sign": {"agree": 5, "disagree": 0}, "on_each_pair's_order": {"agree": 10, "disagree": 0}, "mean_difference": -0.718, "mean_absolute_difference_as_percent_of_the_mean_size": 16.5, "mean_absolute_difference_in_changes_between_members_as_percent_of_their_mean_size": 10.4}, "LDA against r²SCAN+rVV10": {"on_each_member's_sign": {"agree": 5, "disagree": 0}, "on_each_pair's_order": {"agree": 10, "disagree": 0}, "mean_difference": -0.438, "mean_absolute_difference_as_percent_of_the_mean_size": 10.0, "mean_absolute_difference_in_changes_between_members_as_percent_of_their_mean_size": 7.2}, "HSE06 against r²SCAN+rVV10": {"on_each_member's_sign": {"agree": 5, "disagree": 0}, "on_each_pair's_order": {"agree": 10, "disagree": 0}, "mean_difference": 0.784, "mean_absolute_difference_as_percent_of_the_mean_size": 18.0, "mean_absolute_difference_in_changes_between_members_as_percent_of_their_mean_size": 8.1}}}, {"quantity": "the barrier to uniform reversal by the layered hexagonal structure, in meV per formula unit", "methods_and_checks": ["DFT, from structures that the learned potential PET-MAD proposed. Each semilocal functional has its own relaxations, and any other method is a single point on those of r²SCAN+rVV10. A barrier is its top over the starting state, so it leaves out the larger climb from any lower structure on the way. Barriers have no measured values. The nearest checks against measurements follow, for r²SCAN+rVV10. The steepest slope of a uniform reversal's energy against its polarisation, in stress-free cells, against alloy films' coercive fields: 4.0 times as large on 9 values (mark 50%). This missed our marks. In clamped AlScN it's 6 times. Films switch by nuclei and moving walls. That slope's relative changes, against those of coercive fields: the changes are 39% off; 12 of 14 go the right way. This met our marks."], "members": [{"member": "Mg", "r²SCAN+rVV10": 231.6, "r²SCAN": 240.5, "PBEsol": 198.8, "LDA": 197.6, "HSE06": 229.3}, {"member": "Ca", "r²SCAN+rVV10": 248.2, "r²SCAN": 257.4, "PBEsol": 210.3, "LDA": 208.9, "HSE06": 245.7}, {"member": "Zn", "r²SCAN+rVV10": 252.5, "r²SCAN": 261.7, "PBEsol": 218.2, "LDA": 218.0, "HSE06": 249.7}, {"member": "Be", "r²SCAN+rVV10": 241.1, "r²SCAN": 250.3, "PBEsol": 206.9, "LDA": 205.7, "HSE06": 238.4}, {"member": "Sr", "r²SCAN+rVV10": 287.6, "r²SCAN": 296.6, "PBEsol": 244.6, "LDA": 245.1, "HSE06": 283.1}], "agreement": {"margin": 2.0, "all methods": {"on_each_member's_sign": {"agree": 5, "disagree": 0}, "on_each_pair's_order": {"agree": 10, "disagree": 0}}, "r²SCAN against r²SCAN+rVV10": {"on_each_member's_sign": {"agree": 5, "disagree": 0}, "on_each_pair's_order": {"agree": 10, "disagree": 0}, "mean_difference": 9.1, "mean_absolute_difference_as_percent_of_the_mean_size": 3.6, "mean_absolute_difference_in_changes_between_members_as_percent_of_their_mean_size": 0.6}, "PBEsol against r²SCAN+rVV10": {"on_each_member's_sign": {"agree": 5, "disagree": 0}, "on_each_pair's_order": {"agree": 10, "disagree": 0}, "mean_difference": -36.4, "mean_absolute_difference_as_percent_of_the_mean_size": 14.4, "mean_absolute_difference_in_changes_between_members_as_percent_of_their_mean_size": 19.5}, "LDA against r²SCAN+rVV10": {"on_each_member's_sign": {"agree": 5, "disagree": 0}, "on_each_pair's_order": {"agree": 10, "disagree": 0}, "mean_difference": -37.1, "mean_absolute_difference_as_percent_of_the_mean_size": 14.7, "mean_absolute_difference_in_changes_between_members_as_percent_of_their_mean_size": 17.7}, "HSE06 against r²SCAN+rVV10": {"on_each_member's_sign": {"agree": 5, "disagree": 0}, "on_each_pair's_order": {"agree": 10, "disagree": 0}, "mean_difference": -2.96, "mean_absolute_difference_as_percent_of_the_mean_size": 1.2, "mean_absolute_difference_in_changes_between_members_as_percent_of_their_mean_size": 3.8}}}, {"quantity": "the barrier on the lowest free path found, in meV per formula unit", "methods_and_checks": ["DFT, from structures that the learned potential PET-MAD proposed. Each semilocal functional has its own relaxations, and any other method is a single point on those of r²SCAN+rVV10. A barrier is its top over the starting state, so it leaves out the larger climb from any lower structure on the way. On a free path the rows of atoms needn't reverse in step, so its barrier depends on the cell's size. The main method is r²SCAN+rVV10. The other methods have only the saddle that is highest in the main one. Barriers have no measured values. The nearest checks against measurements follow, for r²SCAN+rVV10. The steepest slope of a uniform reversal's energy against its polarisation, in stress-free cells, against alloy films' coercive fields: 4.0 times as large on 9 values (mark 50%). This missed our marks. In clamped AlScN it's 6 times. Films switch by nuclei and moving walls. That slope's relative changes, against those of coercive fields: the changes are 39% off; 12 of 14 go the right way. This met our marks."], "members": [{"member": "Mg", "r²SCAN+rVV10": 91.5, "r²SCAN": 88.6, "PBEsol": 89.2, "LDA": 92.1, "HSE06": 89.6}, {"member": "Ca", "r²SCAN+rVV10": 87.8, "r²SCAN": 84.8, "PBEsol": 85.0, "LDA": 88.1, "HSE06": 85.3}, {"member": "Zn", "r²SCAN+rVV10": 92.3, "r²SCAN": 88.6, "PBEsol": 90.2, "LDA": 93.6, "HSE06": 89.1}, {"member": "Be", "r²SCAN+rVV10": 88.5, "r²SCAN": 85.0, "PBEsol": 86.7, "LDA": 89.8, "HSE06": 85.8}, {"member": "Sr", "r²SCAN+rVV10": 90.2, "r²SCAN": 86.0, "PBEsol": 88.4, "LDA": 92.2, "HSE06": 86.5}], "agreement": {"margin": 2.0, "all methods": {"on_each_member's_sign": {"agree": 5, "disagree": 0}, "on_each_pair's_order": {"agree": 4, "disagree": 0, "too_close_to_tell": 6}}, "r²SCAN against r²SCAN+rVV10": {"on_each_member's_sign": {"agree": 5, "disagree": 0}, "on_each_pair's_order": {"agree": 5, "disagree": 0, "too_close_to_tell": 5}, "mean_difference": -3.46, "mean_absolute_difference_as_percent_of_the_mean_size": 3.8, "mean_absolute_difference_in_changes_between_members_as_percent_of_their_mean_size": 27.5}, "PBEsol against r²SCAN+rVV10": {"on_each_member's_sign": {"agree": 5, "disagree": 0}, "on_each_pair's_order": {"agree": 5, "disagree": 0, "too_close_to_tell": 5}, "mean_difference": -2.16, "mean_absolute_difference_as_percent_of_the_mean_size": 2.4, "mean_absolute_difference_in_changes_between_members_as_percent_of_their_mean_size": 20.8}, "LDA against r²SCAN+rVV10": {"on_each_member's_sign": {"agree": 5, "disagree": 0}, "on_each_pair's_order": {"agree": 5, "disagree": 0, "too_close_to_tell": 5}, "mean_difference": 1.1, "mean_absolute_difference_as_percent_of_the_mean_size": 1.2, "mean_absolute_difference_in_changes_between_members_as_percent_of_their_mean_size": 34.2}, "HSE06 against r²SCAN+rVV10": {"on_each_member's_sign": {"agree": 5, "disagree": 0}, "on_each_pair's_order": {"agree": 5, "disagree": 0, "too_close_to_tell": 5}, "mean_difference": -2.8, "mean_absolute_difference_as_percent_of_the_mean_size": 3.1, "mean_absolute_difference_in_changes_between_members_as_percent_of_their_mean_size": 35.8}}}, {"quantity": "the polarisation that reverses by the layered hexagonal structure, in μC/cm²", "methods_and_checks": ["DFT, from structures that the learned potential PET-MAD proposed. Each semilocal functional has its own relaxations, and any other method is a single point on those of r²SCAN+rVV10. The nearest checks against measurements follow, for r²SCAN+rVV10. The polarisation, against the remanent one of AlScN, AlBN, AlYN, AlGdN, GaScN and ZnMgO films: 7% off on 15 values (mark 10%); the changes are 37% off; 6 of 6 go the right way. This met our marks."], "members": [{"member": "Mg", "r²SCAN+rVV10": 135.0, "r²SCAN": 134.8, "PBEsol": 133.9, "LDA": 136.1}, {"member": "Ca", "r²SCAN+rVV10": 133.6, "r²SCAN": 133.4, "PBEsol": 132.5, "LDA": 134.6}, {"member": "Zn", "r²SCAN+rVV10": 135.9, "r²SCAN": 135.6, "PBEsol": 134.8, "LDA": 137.1}, {"member": "Be", "r²SCAN+rVV10": 136.6, "r²SCAN": 136.4, "PBEsol": 135.5, "LDA": 137.7}, {"member": "Sr", "r²SCAN+rVV10": 132.9, "r²SCAN": 132.7, "PBEsol": 131.9, "LDA": 134.0}], "agreement": {"margin": 0.3, "all methods": {"on_each_member's_sign": {"agree": 5, "disagree": 0}, "on_each_pair's_order": {"agree": 10, "disagree": 0}}, "r²SCAN against r²SCAN+rVV10": {"on_each_member's_sign": {"agree": 5, "disagree": 0}, "on_each_pair's_order": {"agree": 10, "disagree": 0}, "mean_difference": -0.22, "mean_absolute_difference_as_percent_of_the_mean_size": 0.2, "mean_absolute_difference_in_changes_between_members_as_percent_of_their_mean_size": 2.1}, "PBEsol against r²SCAN+rVV10": {"on_each_member's_sign": {"agree": 5, "disagree": 0}, "on_each_pair's_order": {"agree": 10, "disagree": 0}, "mean_difference": -1.08, "mean_absolute_difference_as_percent_of_the_mean_size": 0.8, "mean_absolute_difference_in_changes_between_members_as_percent_of_their_mean_size": 2.1}, "LDA against r²SCAN+rVV10": {"on_each_member's_sign": {"agree": 5, "disagree": 0}, "on_each_pair's_order": {"agree": 10, "disagree": 0}, "mean_difference": 1.1, "mean_absolute_difference_as_percent_of_the_mean_size": 0.8, "mean_absolute_difference_in_changes_between_members_as_percent_of_their_mean_size": 4.1}}}]}